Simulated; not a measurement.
{"formula": "Ag(NH3)2F·2NH3", "space_group": "Pnna", "property": "band gap", "method": {"name": "HSE06, without phonons or spin–orbit coupling, but for the values that name the coupling", "program": "dft", "known_error": "In our tests on crystals of molecules or rare-gas atoms, HSE06's gap was 2 to 4.6 eV narrower than our G₀W₀'s and 3.8 narrower than one measured band gap, though 0.3 above one edge of absorption."}, "values": {"band_gap_eV": 4.45, "gap_type": "direct", "valence_top_at": "Γ", "conduction_bottom_at": "Γ", "least_direct_gap_eV": 4.45, "band_gap_with_spin_orbit_eV": 4.44}, "structure": {"cell": {"a": 6.599, "b": 13.306, "c": 6.802}, "sites": [["Ag", "4a", 0, 0, 0], ["N", "8e", 0.0542, 0.1479, 0.0891], ["N", "8e", 0.1367, 0.6261, 0.0973], ["H", "8e", 0.0067, 0.661, 0.1414], ["H", "8e", 0.0724, 0.6829, 0.643], ["H", "8e", 0.1081, 0.1887, 0.9726], ["H", "8e", 0.103, 0.5526, 0.0741], ["H", "8e", 0.1627, 0.1468, 0.199], ["H", "8e", 0.1782, 0.6567, 0.9659], ["F", "4d", 0.7104, 0.25, 0.25]], "relaxed_in": "r²SCAN+rVV10", "starting_structure": "a calculated one from the Materials Project"}, "ground_state": {"method": "r²SCAN+rVV10", "program": "dft", "energy_above_hull_meV_per_atom": 37, "band_gap_eV": 3.34, "magnetic_order": "none"}, "notes_on_the_results": {"notes": ["The gap with spin–orbit coupling is HSE06's, less the 0.01 eV that the coupling takes from the gap in r²SCAN on this structure."]}, "run_times": {"this_property": ["HSE06 single point with band energies (72 atoms, 8 k-points, bands at 2 k-points): 30 s on 16 vCPUs (AMD EPYC).", "r²SCAN single point, 2 runs (72 atoms): 14 s (18 k-points) and 29 s (64 k-points) on 16 vCPUs (Intel Xeon).", "r²SCAN single point with band energies, 2 runs (72 atoms, 18 k-points): 12 s (bands at 15 k-points) and 17 s (bands at 49 k-points) on 16 vCPUs.", "r²SCAN+SOC single point with band energies (72 atoms, 18 k-points, with a search for the band edges over many further k-points): 15 s on 16 vCPUs (AMD EPYC).", "Together these used 31 vCPU-minutes.", "Of these, the runs added for a study of the band edges with spin–orbit coupling (methods run: r²SCAN, r²SCAN+SOC) used 23 vCPU-minutes.", "A calculation may also rest on runs that weren't added for it."]}}